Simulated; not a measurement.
{"formula": "CdSiO3", "space_group": "P2_1/c", "property": "relaxed structure and ground state", "method": {"name": "SCAN", "program": "VASP 6.6.1", "in_general": "The crystal is relaxed with density functional theory in VASP, a plane-wave PAW code, using SCAN, a meta-GGA functional, with spin. DFT starts from a learned potential's guess (PET-MAD or PET-OMat) where that lies near the starting structure, and from the starting structure too where the guess goes far. A few collinear magnetic orders are tried wherever a moment survives, and the relaxation keeps the starting symmetry unless such an order lowers it. All this is at 0 K, for perfectly ordered crystals, without zero-point energy, spin–orbit coupling, a Hubbard U or long-range dispersion forces. VASP gives the energies, forces and stresses, and our own optimiser moves the atoms and the cell, with the stress corrected for the finite cutoff."}, "values": {"volume_Å3_per_atom": 12.65, "density_g_per_cm3": 4.95, "formation_energy_eV_per_atom": -2.365, "band_gap_eV": 3.23, "least_direct_gap_eV": 3.28, "magnetic_order": "none"}, "structure": {"cell": {"a": 6.963, "b": 7.266, "c": 15.05, "beta": 94.86}, "sites": [["Cd", "4e", 0.0127, 0.1244, 0.2484], ["Cd", "4e", 0.2501, 0.6285, 0.5996], ["Cd", "4e", 0.2535, 0.1204, 0.6018], ["Si", "4e", 0.2387, 0.1611, 0.9101], ["Si", "4e", 0.2392, 0.5881, 0.9104], ["Si", "4e", 0.4534, 0.6245, 0.3016], ["O", "4e", 0.0427, 0.1241, 0.8461], ["O", "4e", 0.0419, 0.6278, 0.8485], ["O", "4e", 0.225, 0.1195, 0.0133], ["O", "4e", 0.2295, 0.628, 0.0147], ["O", "4e", 0.2998, 0.125, 0.4003], ["O", "4e", 0.3044, 0.6256, 0.2139], ["O", "4e", 0.3173, 0.1265, 0.204], ["O", "4e", 0.4152, 0.6973, 0.8668], ["O", "4e", 0.4161, 0.0542, 0.866]], "relaxed_in": "SCAN", "starting_structure": "a measured one from the Crystallography Open Database", "before_relaxation": {"space_group": "P2_1/c", "cell": {"a": 6.946, "b": 7.256, "c": 15.07, "beta": 94.79}, "sites": [["Cd", "4e", 0.0123, 0.1239, 0.2485], ["Cd", "4e", 0.2496, 0.6279, 0.5987], ["Cd", "4e", 0.2537, 0.1199, 0.6015], ["Si", "4e", 0.2385, 0.1612, 0.9101], ["Si", "4e", 0.2394, 0.5902, 0.9106], ["Si", "4e", 0.4539, 0.6233, 0.3014], ["O", "4e", 0.0431, 0.1232, 0.8463], ["O", "4e", 0.0428, 0.6305, 0.8491], ["O", "4e", 0.2259, 0.1201, 0.0132], ["O", "4e", 0.2314, 0.6289, 0.0148], ["O", "4e", 0.2977, 0.1239, 0.4004], ["O", "4e", 0.3046, 0.6241, 0.2141], ["O", "4e", 0.3173, 0.1255, 0.2045], ["O", "4e", 0.4158, 0.6982, 0.8667], ["O", "4e", 0.4167, 0.0551, 0.8659]]}}, "measured": ["Measured at an unlisted temperature: a = 6.946 Å, b = 7.256 Å, c = 15.070 Å and β = 94.79° (Weil, Acta Crystallographica E, 2005; COD 2206022). The relaxed volume is 0.2% larger. In the measured cell, the relaxed fractional coordinates put every atom within 0.03 Å of its measured place."], "notes_on_the_results": {"notes": ["Relaxed CdSiO₃: space group P2_1/c, 60 atoms in the primitive cell, 12.65 Å³ per atom, 4.95 g/cm³", "Neighbours: Cd1, Cd2 and Cd3 have 6 O at 2.18 to 2.49 Å [CdO₆ octahedron, uneven bonds, angles 64 to 109°; more O from 2.91 Å]. Si1, Si2 and Si3 have 4 O at 1.59 to 1.66 Å [SiO₄ tetrahedron, angles 102 to 122°]. O1, O2, O6 and O7 have 1 Si at 1.61 to 1.63 Å and 3 Cd at 2.25 to 2.49 Å. O3 and O4 have 1 Si at 1.59 to 1.60 Å and 2 Cd at 2.18 to 2.31 Å. O5 has 2 Si at 1.62 Å (147° apart). O8 and O9 have 2 Si at 1.64 to 1.66 Å (140 to 141° apart) and 1 Cd at 2.38 to 2.40 Å. The shortest Cd–Si distance is 3.03 Å, Si–Si 3.10 Å and Cd–Cd 3.43 Å.", "Formation energy: −2.365 eV per atom, from hcp Cd (space group P6_3/mmc), Si (space group Fd-3m) and O₂ molecules.", "Magnetism: no moments survive from a start with parallel spins.", "Band gap (SCAN): 3.23 eV, indirect, from a point near k = (0.48, 0, 0.32) to Γ. The least direct gap is 3.28 eV, at Γ. Here k is in the reciprocal axes of the conventional cell."]}, "run_times": {"this_calculation": ["The learned potential PET-MAD, first guess at the structure, which DFT may not use (60 atoms): 13 s on 4 vCPUs (Intel Xeon).", "VASP, SCAN single point, 2 runs (60 atoms): 15 min (8 k-points, spin-polarised, light settings) and 18 min (32 k-points) on 16 vCPUs (AMD EPYC).", "The learned potential PET-OMat, finite-difference Hessian to precondition DFT's relaxation (60 atoms): 17 s on 4 vCPUs (Intel Xeon).", "VASP, SCAN relaxation (60 atoms, 8 k-points, 5 steps): 43 min on 16 vCPUs (AMD EPYC).", "VASP, SCAN single point with band energies (60 atoms, 18 k-points, bands at 86 k-points): 87 min on 16 vCPUs (AMD EPYC).", "Together these used 43 vCPU-hours."]}}